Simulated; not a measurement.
{"formula": "HfTi12Sn3", "space_group": "Pmmm", "property": "altermagnetism and spin splitting", "method": {"name": "r²SCAN", "program": "dft", "known_error": "Its classing of a given order agreed with a second analysis for all 137 antiferromagnets in our tests, so it is as sure as the calculated order and structure."}, "notes": ["The values leave out spin–orbit coupling.", "The remaining notes are on the crystal's structure and ground state.", "r²SCAN can give a metal moments that are too large, or that the real one lacks, and can choose the wrong order."], "caution": "The crystal's structure or ground state is in some doubt; see the notes after the results.", "structure": {"cell": {"a": 5.258, "b": 5.297, "c": 10.517}, "sites": [["Hf", "1a", 0, 0, 0], ["Ti", "2k", 0.249, 0.5, 0], ["Ti", "2l", 0.2528, 0.5, 0.5], ["Ti", "2s", 0.5, 0, 0.1313], ["Ti", "2s", 0.5, 0, 0.3788], ["Ti", "4u", 0, 0.252, 0.2473], ["Sn", "1c", 0, 0, 0.5], ["Sn", "2t", 0.5, 0.5, 0.2524]], "relaxed_in": "r²SCAN", "starting_structure": "a calculated one from the Alexandria database"}, "values": {"is_altermagnet": false, "largest_spin_moment_within_a_sphere_μB": 0.8}, "ground_state": {"method": "r²SCAN", "program": "dft", "energy_above_hull_meV_per_atom": 49, "magnetic_order": "antiferromagnetic", "kind_of_order_is_decided_in_this_method": false}, "notes_on_the_results": {"notes": ["In the calculated order, spins are parallel out to 2.60 Å, and opposed in all of the Ti1–Ti1 pairs at 2.62 Å and in none of the Ti5–Ti5 pairs at 2.63 Å. That leaves out the Ti atoms with smaller moments. An element's sites are numbered as they come in the structure. The real crystal's pattern can be another.", "It isn't an altermagnet, since a translation takes one spin's atoms to the other's, which makes the two spins' bands the same at every k-point. None of the orders that were searched is one.", "The remaining notes are on the crystal's structure and ground state.", "The magnetic order is undecided, since the lowest states are too close to rank with confidence.", "In its magnetic order, a distortion shifts atoms by up to 0.02 Å, which is averaged out in the structure that is given."]}}